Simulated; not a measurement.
{"formula": "La4AlSi", "space_group": "R3m", "property": "relaxed structure and formation energy", "method": {"name": "r²SCAN", "program": "dft", "known_error": "On alloys and other crystals with few anions or none in our tests, it missed measured formation enthalpies by 0.05 eV per atom and volumes by 1.5% on average. Its competing phases and elements may have used any of our builds. Put on one zero, their energies agreed within 0.13 meV per atom in nine of ten, but about one magnetic run in fifty ended in another state."}, "notes": ["A learned potential took the relaxation's first steps, and DFT finished it. No distortion of lower symmetry was looked for, except any that an order of spins or orbitals brings, so the crystal may be unstable against one.", "The hull is built from a list of measured and predicted phases of these elements, in the same method. Most of those were relaxed by a learned potential and then loosely by DFT, which in a few left the potential's cell as it was.", "The states at the Fermi level are averaged over about 0.1 eV.", "A label such as La1 counts that element's sites, in the structure's order.", "The formation energy is relative to double hcp La, fcc Al and diamond Si.", "Our list of phases has no other structure of this formula, so none was compared."], "caution": "Some of these results are doubtful; see the notes after them.", "structure": {"cell": {"a": 10.365, "c": 24.086}, "sites": [["La", "3a", 0, 0, 0], ["La", "9b", 0.1231, 0.8769, 0.6502], ["La", "9b", 0.1362, 0.8638, 0.4088], ["La", "9b", 0.1883, 0.8117, 0.8028], ["La", "9b", 0.1989, 0.8011, 0.9492], ["La", "9b", 0.2046, 0.7954, 0.1934], ["Al", "3a", 0, 0, 0.7724], ["Al", "9b", 0.2372, 0.7628, 0.5404], ["Si", "3a", 0, 0, 0.207], ["Si", "9b", 0.1454, 0.8546, 0.0685]], "relaxed_in": "r²SCAN", "before_relaxation": {"source": "a calculated one from the Alexandria database", "space_group": "F-43m", "cell": {"a": 14.325}, "sites": [["La", "16e", 0.1082, 0.1082, 0.1082], ["La", "24f", 0.3114, 0, 0], ["La", "24g", 0.5507, 0.25, 0.25], ["Al", "16e", 0.3245, 0.3245, 0.3245], ["Si", "16e", 0.8935, 0.8935, 0.8935]]}}, "values": {"formation_energy_eV_per_atom": -0.384, "energy_above_hull_meV_per_atom": 83, "cohesive_energy_eV_per_atom": 4.38, "band_gap_eV": 0.0, "states_at_fermi_level_per_eV_per_atom": 0.86, "unenhanced_sommerfeld_coefficient_mJ_per_K2_per_mol_of_atoms": 2.03, "density_g_per_cm3": 5.43, "volume_Å3_per_atom": 31.12, "magnetic_order": "antiferromagnetic", "kind_of_order_is_decided_in_this_method": true, "net_moment_μB_per_formula_unit": 0.0, "dimensions_of_bonding": 3, "is_polar": true, "nearest_neighbours_Å": {"Al–Al": 2.99, "La–Si": 3.02, "La–Al": 3.35}, "neighbours": {"La1 and La4": "3 Si at 3.07 to 3.11 Å, 3 Al at 3.39 to 3.50 Å and 6 La at 3.53 to 3.86 Å", "La2": "2 Al at 3.35 and 3.68 Å, 10 La at 3.74 to 3.86 Å and 2 Si at 3.92 Å", "La3 and La5": "2 Si at 3.02 to 3.03 Å (145 to 150° apart), 2 Al at 3.59 to 3.65 Å and 8 La at 3.53 to 3.89 Å", "La6": "2 Si at 3.19 and 3.69 Å, 10 La at 3.55 to 4.00 Å and 2 Al at 3.71 Å", "Al1 and Al2": "3 Al at 2.99 Å and 9 La at 3.35 to 3.71 Å [icosahedron]", "Si1": "9 La (3 at 3.02, 3 at 3.11 and 3 at 3.69 Å)", "Si2": "9 La (7 at 3.02 to 3.19 and 2 at 3.92 Å)"}, "lowest_mixture_of_other_formulas": [{"formula": "La3Al", "space_group": "P6_3/mmc", "share_of_atoms": 0.444, "formation_energy_eV_per_atom": -0.259, "structure_is_from": "the Materials Project"}, {"formula": "La5Si3", "space_group": "I4/mcm", "share_of_atoms": 0.444, "formation_energy_eV_per_atom": -0.676, "structure_is_from": "the Materials Project"}, {"formula": "LaAl", "space_group": "Cmcm", "share_of_atoms": 0.111, "formation_energy_eV_per_atom": -0.466, "structure_is_from": "the Materials Project"}], "energy_above_that_mixture_meV_per_atom": 83}, "notes_on_the_results": {"notes": ["The crystal's relaxation began in space group F-43m with 24 atoms in the primitive cell, and didn't keep that symmetry.", "DFT often gives a metal weak moments that the real one lacks, so this one's may not be real."]}, "run_times": {"relaxation_and_ground_state": ["The learned potential PET-MAD, first guess at the structure, which DFT may not use (24 atoms): 14 s on 4 vCPUs (AMD EPYC).", "r²SCAN single point, 2 runs (24 atoms): 51 s (4×4×4 k-mesh, light settings) and 1.8 min (16 k-points, spin-polarised) on 4 vCPUs (Intel Xeon).", "r²SCAN single point, 20 runs (spin-polarised): from 63 s to 9.1 min (both of those: 24 atoms, 4×4×4 k-mesh, light settings) on 16 vCPUs, summing to 57 min.", "r²SCAN relaxation, 3 runs (spin-polarised): from 2.4 min (24 atoms, 4×4×4 k-mesh, 5 steps) to 14 min (48 atoms, 32 k-points, 8 steps) on 16 vCPUs (Intel Xeon), summing to 27 min.", "r²SCAN single point with band energies (48 atoms, 64 k-points, bands at 39 k-points, spin-polarised): 7.7 min on 16 vCPUs (Intel Xeon).", "Together these used 25 vCPU-hours."]}}